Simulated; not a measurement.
{"material": "amorphous Ge₄₁As₂₀Sb₈Te₃₁", "nominal_atomic_percent": {"As": 20.0, "Ge": 41.0, "Sb": 8.0, "Te": 31.0}, "how_its_cells_were_made": "A learned potential (a NEP) cooled 6 melts of about 100 atoms (starting temperature 1200 K) at 0.7 K/ps, under 0.3 GPa, and another, PET-MAD, annealed them. VASP, in r²SCAN+rVV10 without spin, then relaxed each glass's atoms and volume at 0 K. The melts were cooled under a load, which was chosen to bring six trial glasses near their measured densities. So fast a quench leaves more disorder than a real glass has, and the composition may really crystallise or unmix.", "cells": 6, "density": {"method": "The volume that VASP's r²SCAN+rVV10 gave after the learned potential's quench.", "known_error": "It was about 4% under the measured density in 32 chalcogenide glasses and films.", "g_per_cm3": 5.42}, "thermal_conductivity": {"method": "Calculated by the harmonic theory of Allen and Feldman, in r²SCAN+rVV10 without spin, by our plane-wave PAW DFT code. That relaxed each cell's atoms again at its volume, to 0.003 eV/Å, and found its force constants by perturbation theory, at 300 eV and Γ. They were interpolated to 4×4×4 wavevectors. The long-ranged forces of the Born charges are left out in every cell, where the filled and empty levels at that k-point, which may be a defect's, lie within 0.5 eV, and the levels there are smeared by 0.05 eV. A mode's diffusivity sums its couplings to the others by the heat flux, and we gave that sum's delta function a Gaussian's standard deviation of 0.39 to 0.4 meV, which is four spacings of the lower half of the modes. The modes have Bose–Einstein statistics, and the structure is frozen at every temperature. Anharmonicity, the long free paths of sound waves, any electrons' heat and a film's interfaces are left out.", "known_error": "It usually reads low, and it failed its check on changes. For about 35 chalcogenide glasses and films at room temperature, it gave a median of about 0.75 of the measured value, and 0.6 to 1.15 for eight in ten. Most bulk selenides read about 0.7, as did Ge₂Sb₂Te₅, the best-measured film, while one laboratory's films and two Te-rich glasses mostly read high. It followed the changes among bulk Ge–Ga–Se glasses, but among like tellurides it did worse than assuming none. Other temperatures are unchecked, and many such glasses soften or crystallise below 600 K.", "numerical_tests": "In tests on about ten chalcogenide cells, another k-point moved the value at 300 K by up to 4%, and the recommended 500 eV by about 1% at most. Leaving out the Born charges' forces lowered it by 2 to 6%. VASP's force constants, with our own sum, gave 7% more in one cell. Twice the atoms moved GeSe₂'s by −1 ± 3%.", "cautions": ["Some of these results are doubtful; see the notes after them."], "at_300_k_w_per_m_k": 0.172, "its_standard_error_over_the_cells": 0.003, "by_cell_at_300_k_w_per_m_k": {"1": 0.175, "2": 0.179, "3": 0.168, "4": 0.174, "5": 0.16, "6": 0.179}, "thermal_diffusivity_at_300_k_mm2_per_s": 0.125, "by_temperature_w_per_m_k": {"100 K": 0.157, "150 K": 0.166, "200 K": 0.17, "250 K": 0.171, "300 K": 0.172, "400 K": 0.173, "500 K": 0.174, "600 K": 0.174}, "notes_on_the_results": {"cautions": ["In cell 2, some interpolated modes away from Γ are imaginary, and are left out."]}}, "minimum_thermal_conductivity": {"method": "Cahill and Pohl's formula, for comparison, with the speeds of sound from Voigt's averages of VASP's r²SCAN+rVV10 elastic constants. For those a learned potential proposed how the ions follow a strain.", "known_error": "It reads high. For about 35 chalcogenides, the value at 300 K was a median 1.3 times the measured one, and 1.1 to 2.1 for eight in ten. Such cells' Young's moduli average about 14% under the measured ones, so the speeds are probably a little low.", "longitudinal_and_transverse_speeds_km_per_s": [2.84, 1.59], "at_300_k_w_per_m_k": 0.35, "at_high_temperature_w_per_m_k": 0.36}, "thermodynamics": {"method": "Our harmonic sums over the same r²SCAN+rVV10 modes of our DFT code, at constant volume.", "known_error": "They weren't checked against measurements. They leave out anharmonicity, expansion, the glass transition and the configurational entropy.", "heat_capacity_j_per_g_k": {"100 K": 0.194, "150 K": 0.227, "200 K": 0.242, "250 K": 0.25, "300 K": 0.254, "400 K": 0.259, "500 K": 0.261, "600 K": 0.262}, "vibrational_entropy_at_300_k_j_per_k_and_mole_of_atoms": 42.2, "zero_point_energy_mev_per_atom": 24.2}, "vibrations": {"method": "Our sums over the same harmonic r²SCAN+rVV10 modes and Allen–Feldman diffusivities of our DFT code, with the cells pooled. A participation ratio is 1 where all atoms share a mode's energy equally.", "known_error": "They weren't checked against measurements. In four cells of various glasses, VASP's wavenumbers agreed within about 5 cm⁻¹ (root mean square). So small a cell describes the lowest band poorly, and overstates a localised mode's participation ratio.", "columns": ["per cent of the modes", "their mean diffusivity in mm²/s", "per cent of the conductivity at 300 K", "their mean participation ratio at Γ"], "by_wavenumber_per_cm": {"0 to 20": [1.4, 0.69, 7.8, 0.26], "20 to 40": [7.6, 0.327, 20.5, 0.38], "40 to 60": [12.4, 0.239, 24.6, 0.43], "60 to 80": [13.6, 0.177, 19.9, 0.48], "80 to 100": [10.1, 0.129, 10.7, 0.44], "100 to 120": [5.7, 0.085, 3.9, 0.3], "120 to 140": [5.3, 0.063, 2.7, 0.25], "140 to 160": [6.8, 0.053, 2.9, 0.23], "160 to 180": [7.2, 0.038, 2.2, 0.19], "180 to 200": [6.6, 0.028, 1.4, 0.16], "200 to 220": [7.9, 0.026, 1.6, 0.15], "220 to 240": [6.9, 0.022, 1.1, 0.14], "240 to 260": [5.4, 0.015, 0.6, 0.11], "260 to 280": [2.7, 0.004, 0.1, 0.05], "280 to 300": [0.6, 0.001, 0.0, 0.04], "300 to 320": [0.1, 0.0, 0.0, 0.02]}}, "run_times": ["r²SCAN+rVV10 relaxation, perturbation theory and Allen–Feldman sums in our DFT code, 6 runs (100 atoms): 637 to 1,115 s each on 16 vCPUs (AMD EPYC, Intel Xeon)."]}